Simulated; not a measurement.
{"formula": "Sr2Cu(AsO4)2", "space_group": "C2/m", "property": "electric field gradients and quadrupole couplings", "method": {"name": "r²SCAN+U (U = 3 eV on Cu)", "program": "dft", "known_error": "In our tests on 74 crystals, none a known magnet or with a U, 83 quadrupole couplings lay typically 10% from the measured ones, but small ones can be far off, and in four salts with nearly degenerate d orbitals Fe's Mössbauer splittings were mostly 1.6 to 3 times too large."}, "notes": ["The gradients are for atoms at rest. Vzz is the tensor's principal value of largest size. A coupling is the size of eQVzz/h, for the isotope's tabulated quadrupole moment Q (Stone, IAEA, INDC(NDS)-0833, 2021). A site's number counts its element's sites in the structure's order.", "The gradients are those of the magnetic state, whose order, uneven filling of the orbitals or slight distortion can give a site a gradient or an asymmetry that the structure's symmetry forbids. Where it makes a site's atoms differ, the largest is given. An NQR line leaves out the hyperfine field of that order, which would split it.", "The remaining notes are on the crystal's structure and ground state.", "In our tests on ten oxides and oxychlorides of divalent Cu, the gap in r²SCAN with a U missed measured ones by 0.4 eV on average, and was from 1.0 too narrow to 0.4 too wide.", "r²SCAN+U can choose the wrong magnetic order, or give one to a crystal that really has none."], "caution": "Some of these results are doubtful; see the notes after them.", "values": {"sites": {"Sr": {"Vzz_1e21_V_per_m2": -6.33, "asymmetry": 0.27, "isotope": "87Sr", "quadrupole_coupling_size_MHz": 46.7, "highest_NQR_line_MHz": 7.74}, "Cu": {"Vzz_1e21_V_per_m2": -8.66, "asymmetry": 0.18, "Vzz_axis": "at 89° to its shortest bond (to O)", "isotope": "63Cu", "quadrupole_coupling_size_MHz": 46.1, "highest_NQR_line_MHz": 23.2}, "As": {"Vzz_1e21_V_per_m2": 5.67, "asymmetry": 0.9, "isotope": "75As", "quadrupole_coupling_size_MHz": 42.7, "highest_NQR_line_MHz": 24.0}, "O1": {"Vzz_1e21_V_per_m2": 12.1, "asymmetry": 0.09, "isotope": "17O", "quadrupole_coupling_size_MHz": 7.49, "highest_NQR_line_MHz": 2.24}, "O2": {"Vzz_1e21_V_per_m2": 12.6, "asymmetry": 0.04, "isotope": "17O", "quadrupole_coupling_size_MHz": 7.79, "highest_NQR_line_MHz": 2.34}, "O3": {"Vzz_1e21_V_per_m2": 11.2, "asymmetry": 0.53, "isotope": "17O", "quadrupole_coupling_size_MHz": 6.94, "highest_NQR_line_MHz": 1.98}}}, "structure": {"cell": {"a": 11.82, "b": 5.257, "c": 6.8, "beta": 108.74}, "sites": [["Sr", "4i", 0.3314, 0, 0.276], ["Cu", "2a", 0, 0, 0], ["As", "4i", 0.3553, 0, 0.787], ["O", "4i", 0.2139, 0, 0.6262], ["O", "4i", 0.4519, 0, 0.6556], ["O", "8j", 0.1297, 0.244, 0.0508]], "relaxed_in": "r²SCAN+U (U = 3 eV on Cu)", "starting_structure": "a calculated one, made by putting other elements into a structure from the Materials Project or the Crystallography Open Database and relaxing it with the learned potential PET-OMat"}, "ground_state": {"method": "r²SCAN+U", "program": "dft", "energy_above_hull_meV_per_atom": 9, "magnetic_order": "antiferromagnetic"}, "notes_on_the_results": {"notes": ["By Löwdin's projections, Cu's d orbitals hold 9.26 electrons, and dxy + dx²−y² − (dxz + dyz)/2 − dz² is −0.64, with z along the axis of Vzz. These counts move charge from anions to cations, so they compare only between sites with like neighbours, and to about 0.03 electron. A positive imbalance makes Vzz more positive, but uneven p orbitals, which aren't counted, often outweigh it.", "Where the asymmetry is near 1, Vzz's sign and axis say little.", "The remaining notes are on the crystal's structure and ground state.", "The electrons with a U may settle in several states, and this is the lowest that a search found in this cell."]}, "run_times": {"this_property": ["r²SCAN+U single point with electric field gradients (26 atoms, 120 k-points, spin-polarised): 46 s on 16 vCPUs (AMD EPYC).", "r²SCAN+U single point (26 atoms, 120 k-points, spin-polarised): 62 s on 16 vCPUs (AMD EPYC).", "Together these used 29 vCPU-minutes."]}}